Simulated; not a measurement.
{"formula": "YbNi2P2", "space_group": "I4/mmm", "property": "band gap", "method": {"name": "HSE06, without phonons or spin–orbit coupling", "program": "dft", "known_error": "In our tests HSE06 closed several narrow gaps, of up to 0.3 eV, and an optical one of 0.75 eV. A zero can also be false where the real crystal has a lower symmetry."}, "notes": ["The remaining notes are on the crystal's structure and ground state.", "r²SCAN binds trivalent Yb too weakly, by about 0.6 eV for each Yb atom beyond its usual error, and divalent YbCl₂ by 0.4, in our tests against measurement. It also puts Yb's filled 4f levels too high, which narrows the gap of a compound of divalent Yb or closes it."], "caution": "The crystal's structure or ground state is in some doubt; see the notes after the results.", "values": {"band_gap_eV": 0.0, "band_gap_with_spin_orbit_eV": null}, "structure": {"cell": {"a": 3.835, "c": 9.323}, "sites": [["Yb", "2a", 0, 0, 0], ["Ni", "4d", 0, 0.5, 0.25], ["P", "4e", 0, 0, 0.3775]], "relaxed_in": "r²SCAN", "starting_structure": "a calculated one from the Materials Project"}, "ground_state": {"method": "r²SCAN", "program": "dft", "energy_above_hull_meV_per_atom": 0, "band_gap_eV": 0.0, "band_gap_with_spin_orbit_eV": 0.0, "magnetic_order": "none"}, "notes_on_the_results": {"notes": ["HSE06 with spin–orbit coupling wasn't run, since so plain a metal would have no gap with it either.", "The remaining notes are on the crystal's structure and ground state.", "One compound that might be among its lowest competing phases, Yb₂Ni₇P₄ (structure by analogy, space group Pmn2_1, with 26 atoms in its primitive cell), went uncalculated, so the energy above the hull may be too low.", "Spin–orbit coupling takes the ground state's density of states at the Fermi level from 0.54 to 0.80 per eV per atom. So large a change may come from a sharp peak, and is then unreliable."]}, "run_times": {"this_property": ["HSE06 single point with band energies (5 atoms, 243 k-points, bands at 6 k-points): 68 s on 16 vCPUs (AMD EPYC)."]}}